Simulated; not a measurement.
{"formula": "Nb3Ir4Ga", "space_group": "P4/mmm", "property": "relaxed structure and formation energy", "method": {"name": "r²SCAN", "program": "our DFT code", "known_error": "On alloys and other crystals with few anions or none in our tests, it missed measured formation enthalpies by 0.05 eV per atom and volumes by 1.5% on average. Its competing phases and elements may have used any of our builds. Put on one zero, their energies agreed within 0.13 meV per atom in nine of ten, but about one magnetic run in fifty ended in another state."}, "notes": ["A learned potential took the relaxation's first steps, and DFT finished it. No distortion of lower symmetry was looked for, except any that an order of spins or orbitals brings, so the crystal may be unstable against one.", "The values with spin–orbit coupling rest on a further run, with no atom moved. All the others leave it out. In our tests on six compounds, our DFT code and VASP differed by 0.01 eV per atom on average in the coupling's effect on the formation energy.", "The hull is built from a list of measured and predicted phases of these elements, in the same method. Most of those were relaxed by a learned potential and then loosely by DFT, which in a few left the potential's cell as it was.", "In our tests the cohesive energies of 22 transition metals missed by 0.4 eV per atom on average, and a compound carries its elements' errors in proportion.", "The states at the Fermi level are averaged over about 0.1 eV.", "A label such as Nb1 counts that element's sites, in the structure's order.", "The formation energy is relative to bcc Nb, fcc Ir and α-Ga.", "Our list of phases has no other structure of this formula, so none was compared."], "values": {"formation_energy_eV_per_atom": -0.596, "energy_above_hull_meV_per_atom": 35, "cohesive_energy_eV_per_atom": 6.93, "band_gap_eV": 0.0, "states_at_fermi_level_per_eV_per_atom": 0.63, "unenhanced_sommerfeld_coefficient_mJ_per_K2_per_mol_of_atoms": 1.48, "density_g_per_cm3": 15.13, "volume_Å3_per_atom": 15.33, "magnetic_order": "none", "formation_energy_with_spin_orbit_eV_per_atom": -0.583, "band_gap_with_spin_orbit_eV": 0.0, "states_at_fermi_level_with_spin_orbit_per_eV_per_atom": 0.63, "dimensions_of_bonding": 3, "is_polar": false, "nearest_neighbours_Å": {"Ir–Ga": 2.61, "Nb–Ir": 2.79}, "neighbours": {"Nb1": "8 Ir at 2.79 Å and 4 Nb at 2.88 Å [cuboctahedron]", "Nb2": "8 Ir (4 at 2.79 and 4 at 2.81 Å) and 4 Nb at 2.88 Å [cuboctahedron]", "Ir1": "8 Nb (4 at 2.79 and 4 at 2.81 Å) and 4 Ir at 2.88 Å [cuboctahedron]", "Ir2": "4 Ga at 2.61 Å, 4 Nb at 2.79 Å and 4 Ir at 2.88 Å", "Ga": "8 Ir at 2.61 Å and 4 Ga at 2.88 Å [cuboctahedron]"}, "shortest_distances_of_other_pairs_Å": {"Nb–Ga": 3.54}, "lowest_mixture_of_other_formulas": [{"formula": "NbIrGa", "space_group": "P-62m", "share_of_atoms": 0.375, "formation_energy_eV_per_atom": -0.635, "structure_is_from": "OQMD"}, {"formula": "NbIr", "space_group": "Cmcm", "share_of_atoms": 0.375, "formation_energy_eV_per_atom": -0.59}, {"formula": "NbIr3", "space_group": "P6_3/mmc", "share_of_atoms": 0.25, "formation_energy_eV_per_atom": -0.687, "structure_is_by_analogy": true}], "energy_above_that_mixture_meV_per_atom": 35}, "structure": {"cell": {"a": 2.88, "c": 14.783}, "sites": [["Nb", "1a", 0, 0, 0], ["Nb", "2g", 0, 0, 0.2602], ["Ir", "2h", 0.5, 0.5, 0.1292], ["Ir", "2h", 0.5, 0.5, 0.3895], ["Ga", "1b", 0, 0, 0.5]], "relaxed_in": "r²SCAN", "before_relaxation": {"source": "a calculated one from the Alexandria database", "space_group": "P4/mmm", "cell": {"a": 2.898, "c": 14.958}, "sites": [["Nb", "1a", 0, 0, 0], ["Nb", "2g", 0, 0, 0.2596], ["Ir", "2h", 0.5, 0.5, 0.1287], ["Ir", "2h", 0.5, 0.5, 0.3884], ["Ga", "1b", 0, 0, 0.5]]}}, "notes_on_the_results": {"notes": ["The NbIr₃ in the mixture lies 9 meV per atom below a measured form, which is in space group Pm-3m (COD 1538111).", "No lower state came from starting with parallel or opposed spins. The first, coarse run had moments, which died in the relaxation."]}, "run_times": {"relaxation_and_ground_state": ["The learned potential PET-MAD, first guess at the structure, which DFT may not use (8 atoms): 12 s on 4 vCPUs (AMD EPYC).", "Our DFT code, r²SCAN single point, 11 runs: from 6 s (8 atoms, 288 k-points, light settings) to 26 s (16 atoms, 144 k-points, spin-polarised, light settings) on 4 vCPUs (AMD EPYC), summing to 3.0 min.", "Our DFT code, r²SCAN single point (16 atoms, 144 k-points, spin-polarised, light settings): 16 s on 16 vCPUs (AMD EPYC).", "Our DFT code, r²SCAN relaxation, 2 runs (8 atoms, 324 k-points, spin-polarised, 5 steps): 11 to 12 s each on 16 vCPUs (AMD EPYC).", "Our DFT code, r²SCAN single point with band energies (8 atoms, 392 k-points, bands at 198 k-points): 19 s on 4 vCPUs (AMD EPYC).", "Our DFT code, r²SCAN single point with density of states (8 atoms, 162 k-points, 1,296-point k-mesh for the density of states): 15 s on 4 vCPUs (AMD EPYC).", "Our DFT code, r²SCAN+SOC single point with density of states (8 atoms, 162 k-points, 1,296-point k-mesh for the density of states): 19 s on 16 vCPUs (AMD EPYC).", "Together these used 31 vCPU-minutes."]}}